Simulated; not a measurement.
{"formula": "GdTa3O9", "space_group": "P2_1/m", "property": "dielectric response", "method": {"name": "r²SCAN finite displacements for the vibrations and the Born charges, by forces and Berry phases, and HSE06 perturbation theory for the electronic permittivity, at 0 K, in its magnetic order", "program": "dft", "known_error": "In our tests of this method on magnetic insulators in which HSE06 gave a value, most of them with a U, the electronic permittivity was typically 5% from the measured one (12 crystals, whose mean errors reached 10%), and the static one typically 7% (15, many measured at room temperature, whose mean errors reached 21%)."}, "notes": ["The indices and the reflectance, at normal incidence, hold well below the gap and above the vibrations, and the polarisability is by Clausius and Mossotti's relation. A single permittivity is a mean over directions, and the single index and the reflectance follow from the mean electronic permittivity. The principal indices are listed lowest first, and the birefringence is their spread.", "Tensors have x along a and y in the plane of a and b, and a Born tensor is that of the atom at its site's listed position, with a row for each direction of the field. An element's sites are numbered in the structure's order.", "The listed frequencies are harmonic, at Γ and transverse, with each degenerate set given once, and a negative one is imaginary. Stability away from Γ wasn't calculated.", "The values leave out spin–orbit coupling.", "The remaining notes are on the crystal's structure and ground state.", "In a wide-gap oxide of Ti, V, Nb, Ta, Mo or W, the gap in r²SCAN is typically 0 to 15% below the measured edge of absorption, by our tests.", "r²SCAN can choose the wrong magnetic order, or give one to a crystal that really has none."], "caution": "Some of these results are doubtful; see the notes after them.", "values": {"static_permittivity": null, "electronic_permittivity": 4.55, "ionic_permittivity": null, "refractive_index": 2.13, "principal_refractive_indices": [2.081, 2.134, 2.184], "birefringence": 0.102, "reflectance_below_the_gap": 0.131, "electronic_polarisability_Å3_per_formula_unit": 21.1, "static_permittivity_tensor": null, "electronic_permittivity_tensor": [[4.5, 0, 0.09], [0, 4.77, 0], [0.09, 0, 4.38]], "born_charges_e": [{"site": "Gd", "mean": 4.18, "tensor": [[4.96, 0, 0.5], [0, 4.03, 0], [0.25, 0, 3.54]]}, {"site": "Ta1", "mean": 8.2, "tensor": [[7.46, -1.42, -0.91], [1.51, 9.2, -0.17], [1.56, 0.02, 7.95]]}, {"site": "Ta2", "mean": 6.71, "tensor": [[6.45, 0.21, 0.44], [-1.05, 7.17, -0.39], [-0.5, -0.11, 6.51]]}, {"site": "O1", "mean": -3.26, "tensor": [[-1.42, 0, 0.21], [0, -6.95, 0], [-0.14, 0, -1.4]]}, {"site": "O2", "mean": -2.9, "tensor": [[-1.82, 0, -0.54], [0, -5.16, 0], [-0.5, 0, -1.73]]}, {"site": "O3", "mean": -2.85, "tensor": [[-2.04, 0, 0.3], [0, -5.19, 0], [0.47, 0, -1.33]]}, {"site": "O4", "mean": -2.92, "tensor": [[-3.65, 0.28, 1.66], [0.46, -1.74, 0.35], [1.48, 0.36, -3.37]]}, {"site": "O5", "mean": -2.71, "tensor": [[-2.86, 0.28, 0.37], [0.27, -2.14, -0.33], [0.7, -0.25, -3.14]]}, {"site": "O6", "mean": -2.76, "tensor": [[-3.52, -0.11, -2.26], [0.01, -1.26, 0.11], [-2.5, 0.07, -3.51]]}], "infrared_active_frequencies_cm-1": [-45, 64, 87, 112, 115, 132, 134, 153, 160, 166, 174, 198, 200, 218, 239, 244, 274, 311, 314, 321, 329, 339, 349, 357, 383, 390, 400, 441, 458, 466, 479, 485, 561, 583, 590, 629, 680, 823, 873], "permittivity_that_each_adds": null, "other_optical_frequencies_cm-1": [75, 91, 123, 131, 147, 156, 179, 200, 203, 222, 258, 260, 283, 290, 310, 344, 349, 360, 367, 380, 398, 421, 424, 445, 461, 478, 494, 547, 599, 614, 645, 658, 701, 869, 939, 961], "highest_polar_longitudinal_frequency_cm-1": 954}, "structure": {"cell": {"a": 5.313, "b": 7.485, "c": 8.223, "beta": 92.44}, "sites": [["Gd", "2e", 0.0338, 0.25, 0.4349], ["Ta", "2a", 0, 0, 0], ["Ta", "4f", 0.473, 0.0074, 0.6983], ["O", "2e", 0.0947, 0.25, 0.9807], ["O", "2e", 0.3421, 0.25, 0.657], ["O", "2e", 0.4295, 0.25, 0.3122], ["O", "4f", 0.1506, 0.5612, 0.7855], ["O", "4f", 0.2616, 0.5408, 0.467], ["O", "4f", 0.3226, 0.5536, 0.1204]], "relaxed_in": "r²SCAN", "starting_structure": "a calculated one from the Materials Project"}, "ground_state": {"method": "r²SCAN", "program": "dft", "energy_above_hull_meV_per_atom": 0, "magnetic_order": "antiferromagnetic", "kind_of_order_is_decided_in_this_method": false}, "notes_on_the_results": {"notes": ["Perturbation theory here doesn't take r²SCAN with spin, so the electronic permittivity is HSE06's, on the same structure. The field's k-mesh was a little too coarse. So HSE06's response is corrected by half of the change that PBEsol shows from that mesh to a converged one, since HSE06's electronic permittivity changed by about that share in our tests. Uncorrected, the mean electronic permittivity is 4.52.", "The static permittivity is too unsure to count as a result. A vibration at Γ is imaginary, at 45i cm⁻¹, so in r²SCAN the crystal would distort, unless zero-point motion or heat holds it. The ions' response holds only at a minimum. Moving the atoms along the vibration at 45i cm⁻¹ would lower the space group to P2_1. From the electrons and the real vibrations alone, the static permittivity would be 64.6 along b, and from 27.6 to 35.9 in the plane of a and c, with a mean of 42.7.", "The lowest optical vibration's kinetic energy is 92% Ta, and the highest one's 99% O.", "By site, the lowest vibration's kinetic energy is 80% Ta1 and 12% Ta2.", "The structure's symmetry forbids piezoelectricity.", "For comparison, the crystal was relaxed again and calculated wholly in PBEsol. Its volume there is 0.9% smaller. That gives a mean electronic permittivity of 5.44 and no firm static one, with the lowest vibration at 19i cm⁻¹. That relaxation, and any run in PBEsol with phonons or Berry phases, count in this record's times, but not in its values.", "The remaining notes are on the crystal's structure and ground state.", "Learned potentials relaxed some other structures of this formula and put them higher, and DFT didn't calculate them, so one may still be lower.", "The magnetic order is undecided, since the lowest states are too close to rank with confidence."]}, "run_times": {"this_property": ["r²SCAN finite-difference Γ-point phonons with their ground state (26 atoms, 36 k-points, spin-polarised): 19 min on 16 vCPUs (AMD EPYC).", "r²SCAN single point with Berry-phase polarisation, 44 runs (26 atoms, 45 k-points, spin-polarised): 64 s to 3.4 min each on 16 vCPUs (AMD EPYC), summing to 72 min.", "r²SCAN single point with Berry-phase polarisation, with its SCF unconverged, 5 runs (26 atoms, 45 k-points, spin-polarised): 86 s to 47 min each on 16 vCPUs (AMD EPYC), summing to 54 min.", "HSE06 single point (26 atoms, 12 k-points, spin-polarised): 1.8 min on 16 vCPUs (AMD EPYC).", "HSE06 DFPT permittivity and Born charges with their ground state (26 atoms, 12 k-points, spin-polarised): 15 min on 32 vCPUs (AMD EPYC).", "PBEsol single point (26 atoms, 36 k-points, spin-polarised): 34 s on 4 vCPUs (AMD EPYC).", "PBEsol single point, 2 runs (26 atoms, 126 k-points, spin-polarised): 33 to 52 s each on 16 vCPUs (AMD EPYC).", "PBEsol single point with band energies, 6 runs (26 atoms, 126 k-points, spin-polarised): from 60 s (bands at 15 k-points) to 2.6 min (bands at 96 k-points) on 16 vCPUs, summing to 8.9 min.", "PBEsol DFPT permittivity and Born charges with their ground state, 2 runs (26 atoms, spin-polarised): 58 s (12 k-points) and 3.2 min (36 k-points, 144-point k-mesh for the field's response in a reduced basis) on 16 vCPUs (AMD EPYC).", "PBEsol relaxation (26 atoms, 36 k-points, spin-polarised, 7 steps): 52 s on 16 vCPUs (AMD EPYC).", "PBEsol DFPT Γ-point phonons, permittivity and Born charges with their ground state (26 atoms, 36 k-points, 144-point k-mesh for the field's response in a reduced basis, spin-polarised): 42 min on 16 vCPUs (AMD EPYC).", "Together these used 62 vCPU-hours."]}}